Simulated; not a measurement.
{"formula": "Pd8Cu3", "space_group": "C2/m", "property": "plasma frequency and Fermi velocity", "method": {"name": "r²SCAN", "program": "The DFT code and BoltzTraP2 26.3.1", "known_error": "In our tests on 28 metals, its plasma frequencies missed the measured ones by 13% in the median and were mostly too high, most of all in the magnets Fe and FeSn, at 1.7 and 2.6 times the measured."}, "notes": ["The sums over the Fermi surface are at 300 K, without spin–orbit coupling. The plasma frequency is Drude's, unscreened. All electrons are taken to have one mean free path λ, which isn't calculated. Correlations that make electrons heavier are left out.", "These are the figures of the magnetic order that is given, and can change much with that order."], "caution": "Some of these results are doubtful; see the notes after them.", "values": {"plasma_frequency_eV": 4.04, "rms_fermi_velocity_1e5_m_per_s": 2.83, "resistivity_times_mean_free_path_1e-16_ohm_m2": 12.2, "lowest_plasma_frequency_eV": 3.58, "highest_plasma_frequency_eV": 4.32, "resistivity_times_mean_free_path_along_best_axis_1e-16_ohm_m2": 10.6, "resistivity_times_mean_free_path_along_worst_axis_1e-16_ohm_m2": 15.4, "spin_polarisation_of_current_percent": 36}, "structure": {"cell": {"a": 8.642, "b": 3.796, "c": 9.779, "beta": 104.89}, "sites": [["Pd", "4i", 0.1838, 0, 0.2732], ["Pd", "4i", 0.2727, 0, 0.9093], ["Pd", "4i", 0.3668, 0, 0.5448], ["Pd", "4i", 0.4556, 0, 0.1824], ["Cu", "2a", 0, 0, 0], ["Cu", "4i", 0.0897, 0, 0.6341]], "relaxed_in": "r²SCAN", "starting_structure": "a calculated one from the Alexandria database"}, "ground_state": {"method": "r²SCAN", "program": "dft", "energy_above_hull_meV_per_atom": 12, "magnetic_order": "ferromagnetic", "kind_of_order_is_decided_in_this_method": false}, "notes_on_the_results": {"notes": ["The plasma frequency is 4.32 eV along b, 4.18 at 5° from c and 3.58 at 5° from the normal to the bc plane, with a root mean square of 4.04.", "The resistivity times λ is 10.6 × 10⁻¹⁶ Ω m² along b, 11.6 normal to the ab plane and 15.4 along a, with a harmonic mean of 12.2.", "The mean plasma frequency is 3.33 eV for the majority spin and 2.29 eV for the minority spin, which add in squares. In these sums the two spins have 0.26 and 0.83 states per eV and atom, with root-mean-square velocities of 4.76 and 1.84 × 10⁵ m/s. With one relaxation time, the current's spin polarisation is 36%, in favour of the majority spin.", "These figures aren't quite converged: between the two densest k-meshes that were used, the lowest, the middle and the highest plasma frequency differ by 0.16, 0.16 and 0.15 eV, and their root mean square by 4%.", "A check of the slopes at some points suggests that the interpolation makes the plasma frequency about 6% too low.", "The remaining notes are on the crystal's structure and ground state.", "The magnetic order is undecided, since the lowest states are too close to rank with confidence. DFT often gives a metal weak moments that the real one lacks, so this one's may not be real."]}, "run_times": {"this_property": ["r²SCAN single point with band energies, 40 runs (11 atoms, 540 k-points, spin-polarised): from 41 s (bands at 195 k-points) to 87 s (bands at 361 k-points) on 16 vCPUs (AMD EPYC), summing to 37 min.", "BoltzTraP2, band interpolation and Boltzmann transport, 4 runs (11 atoms, 21 bands): from 19 s (148 irreducible k-points) to 89 s (2,717 irreducible k-points) on 4 vCPUs, summing to 2.9 min.", "BoltzTraP2, band interpolation and Boltzmann transport (11 atoms, 21 bands, 7,948 irreducible k-points): 3.6 min on 32 vCPUs (AMD EPYC).", "Together these used 12 vCPU-hours."]}}